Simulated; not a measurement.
{"formula": "Ti2Fe5SiB2", "space_group": "P4/mbm", "property": "band gap", "method": {"name": "HSE06, without phonons or spin–orbit coupling", "program": "dft", "known_error": "In our tests HSE06 closed several narrow gaps, of up to 0.3 eV, and an optical one of 0.75 eV. A zero can also be false where the real crystal has a lower symmetry."}, "notes": ["The remaining notes are on the crystal's structure and ground state.", "r²SCAN puts the magnetic metals Cr, Fe and Co too low in energy beside many of their compounds, so one that has been made can seem unstable, most of all where that element is among its competing phases.", "r²SCAN can give a metal moments that are too large, or that the real one lacks, and can choose the wrong order."], "caution": "Some of these results are doubtful; see the notes after them.", "values": {"band_gap_eV": 0.0, "sizes_of_the_largest_moments_within_atomic_spheres_μB": {"Fe": 2.1}}, "structure": {"cell": {"a": 8.449, "c": 2.854}, "sites": [["Ti", "4g", 0.1756, 0.6756, 0], ["Fe", "2c", 0, 0.5, 0.5], ["Fe", "8j", 0.0673, 0.2135, 0.5], ["Si", "2a", 0, 0, 0], ["B", "4g", 0.3771, 0.8771, 0]], "relaxed_in": "r²SCAN", "starting_structure": "a calculated one from the Alexandria database"}, "ground_state": {"method": "r²SCAN", "program": "dft", "energy_above_hull_meV_per_atom": 154, "band_gap_eV": 0.0, "magnetic_order": "antiferromagnetic"}, "notes_on_the_results": {"notes": ["HSE06's result is from a start with a U on the d or f orbitals (but none in the result), which ends 20 meV per atom below the usual start, with no atom moved.", "The moments change markedly in HSE06: one on Fe is 2.10 μB, against 0.57 μB in r²SCAN.", "In a metal a hybrid usually overstates the moments of d electrons, so the larger moment needn't be the right one."]}, "run_times": {"this_property": ["HSE06 single point with band energies, 2 runs (40 atoms, 45 k-points, bands at 10 k-points, spin-polarised): 2.5 to 3.2 min each on 32 vCPUs (AMD EPYC).", "HSE06 single point (40 atoms, 45 k-points, spin-polarised): 3.2 min on 16 vCPUs (AMD EPYC).", "Together these used 3.9 vCPU-hours."]}}